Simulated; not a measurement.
{"formula": "La5Ir2Au", "space_group": "I4/mcm", "property": "a calculation that gave no result", "of": {"calculation": "a search for hops in a learned potential", "settings": {"ion": "La", "by": "interstitial"}}, "method": {"name": "a search for hops in a learned potential, for the crystal as relaxed in r²SCAN", "program": "UPET 0.3.1, and the DFT code"}, "caution": "The crystal's structure or ground state is in some doubt; see the notes after the results.", "structure": {"cell": {"a": 8.005, "c": 14.042}, "sites": [["La", "4c", 0, 0, 0], ["La", "16l", 0.1643, 0.6643, 0.1342], ["Ir", "8h", 0.3637, 0.8637, 0], ["Au", "4a", 0, 0, 0.25]], "relaxed_in": "r²SCAN", "starting_structure": "a calculated one from the Alexandria database"}, "ground_state": {"method": "r²SCAN", "program": "dft", "energy_above_hull_meV_per_atom": 19, "magnetic_order": "ferromagnetic", "kind_of_order_is_decided_in_this_method": false}, "notes_on_the_results": {"notes": ["No barrier is given for interstitial La in all three directions, since the search in the learned potential failed to reach the saddle of a hop that may decide the barrier. So DFT had no sound path to calculate. The search ran in the learned potential PET-OMat, in a supercell of 64 atoms that repeats every 11.3 Å, with the crystal's lattice held. The interstitial and its saddles were then relaxed again in a cell of 256 atoms (21.3 Å), whose energies are given. In PET-OMat the perfect supercell is slightly unstable: relaxed from small random shifts, its atoms end up to 0.28 Å from their sites, and its energy falls by 0.8 meV per atom, or 0.05 eV in all. The hops are those of the distorted supercell, with one of each kind standing for the rest. The interstitial can rest in several forms. Form A is at (0.13, 0.37, 0.19), with 1 Ir at 2.78 Å, 4 La at 3.00 to 3.08 Å and 2 Au at 3.18 to 3.27 Å. Form B, which is 0.33 eV higher, is a pair of La atoms 2.79 Å apart that share one La1 site. Energies are counted from the interstitial's lowest form. The interstitial's lowest hops are one from form A to form A, of 2.88 Å in the ab plane, with its saddle at 0.16 eV (0.32 in the smaller cell); one from form A to form A, of 2.72 Å along ⟨201⟩, at 0.31 eV; one from form A to form A, of 3.33 Å, at 0.38 eV; one from form A to form A, in which 2 atoms move together, by 2.47 and 2.40 Å, at 0.40 eV in the smaller cell; one from form B to form B, in which 4 atoms move together, by 2.59, 2.50, 1.50 and 1.30 Å, at 0.45 eV (0.65 in the smaller cell). A saddle that is given only for the smaller cell couldn't be followed into the larger. Of 23 candidate hops, 19 were followed to a saddle, and 6 of those proved to be several hops in a row. The search dropped 2 of the 23 beforehand, for lying over about 5 eV halfway or for sliding to another resting place. As the potential relaxes them, without DFT, the hops that it followed to a saddle cross the crystal in all three directions at 0.51 eV, which is at best an upper limit. That figure doesn't count as a value. Halfway along, and roughly relaxed by the potential in the smaller cell, one hop whose saddle wasn't reached lies at 0.61 eV. The search broke down there, so that is no result. Every barrier, place, length and energy here, but the perfect crystal's, comes from structures that the learned potential relaxed and DFT didn't. Fixed settings of the search for hops, unless a run says otherwise: BFGS relaxes the defect's forms to 0.015 eV/Å or for 150 steps, whichever comes first. Each hop is first relaxed halfway along, in up to 5 of the roomiest ways past the atoms in between. Only hops that may bear on a barrier, and a few more, get a band, by one of those ways. Another way gets one only if its middle lies below that band's top, so a lower way can be missed. A band starts with 5 to 9 images between its ends, and has springs of 1 eV/Å² and the improved tangent. FIRE moves it to 0.3 eV/Å or for 25 steps, and then, with its top image climbing and looser limits for the others, to 0.04 eV/Å or for 80 steps. A band that passes a resting place is split there. A top image that hasn't settled is then moved on its own, by BFGS. A hop is given up if its ends relax to other places, if over 0.12 eV/Å is left on its top image, or if an atom jumps over 2.2 Å between images. In a larger cell BFGS relaxes each form and saddle to 0.01 eV/Å or for 110 steps, with a saddle kept from moving along its unstable mode, or along its band if none is found. It counts as lost there if its fastest atom's distance to one of its 4 nearest neighbours changes by over 0.3 Å. Any band still running 120 minutes into the search is stopped, and so is any relaxation at 180 minutes. Fixed settings of the denser bands in PET-OMat: up to 12 hops that still have no saddle, and may decide the easiest path or the barrier that was asked for, get such bands from two starts, and keep the lower. Those have 7 to 35 images between their ends, whatever number the run has set, and springs of 5 eV/Å². FIRE moves them whole for up to 250 steps, and only then do their top images climb, by BFGS. They are given up 220 minutes into the search, and in this potential the search's other two limits on time are 180 minutes longer than usual. In the supercell the potential has 0.48 eV for the saddle that limits its own easiest path, and on the same structures, with no atom moved, a second potential, MACE-MPA-0, has 0.63 eV.", "The remaining notes are on the crystal's structure and ground state.", "The magnetic order is undecided, since a rougher run with opposed spins, which are slight within the atomic spheres, ended near or below parallel spins and wasn't followed up. DFT often gives a metal weak moments that the real one lacks, so this one's may not be real."]}, "run_times": {"this_calculation": ["The learned potential PET-OMat, relaxations and nudged elastic bands for an interstitial's hops, then single points of the smaller cell in MACE-MPA-0 (65 atoms, at least 19 paths, minima and saddles relaxed again with 257 atoms): 17 min on 16 vCPUs (AMD EPYC)."]}}